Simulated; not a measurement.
{"formula": "C30H40FeN2S6", "space_group": "P-1", "property": "band gap", "method": {"name": "HSE06, without phonons or spin–orbit coupling", "program": "dft", "known_error": "In our tests on 44 magnetic insulators of 3d metals, HSE06 missed the measured gap, mostly an edge of absorption, by 0.7 eV on average, and was usually too wide."}, "notes": ["The least direct gap is taken within one spin.", "HSE06 can open a false gap in a magnetic chalcogenide, pnictide or intermetallic compound of V, Cr, Fe, Co or Ni that is really a metal, or make a real gap far too wide: in one of our tests three times the measured one.", "Coordinates of k are in the reciprocal axes of the conventional cell.", "The remaining notes are on the crystal's structure and ground state.", "r²SCAN+rVV10 can choose the wrong magnetic order, or give one to a crystal that really has none."], "caution": "The crystal's structure or ground state is in some doubt; see the notes after the results.", "structure": {"cell": {"a": 9.047, "b": 9.634, "c": 10.457, "alpha": 76.23, "beta": 64.68, "gamma": 71.01}, "sites": [["N", "2i", 0.3847, 0.3987, 0.312], ["H", "2i", 0.0015, 0.2498, 0.1952], ["H", "2i", 0.0472, 0.2558, 0.6912], ["H", "2i", 0.0956, 0.3159, 0.0135], ["H", "2i", 0.1123, 0.323, 0.7972], ["H", "2i", 0.0788, 0.584, 0.2245], ["H", "2i", 0.1065, 0.5868, 0.8798], ["H", "2i", 0.1001, 0.5303, 0.5228], ["H", "2i", 0.0957, 0.8973, 0.3003], ["H", "2i", 0.1792, 0.8786, 0.6539], ["H", "2i", 0.2065, 0.5473, 0.6242], ["H", "2i", 0.2437, 0.6434, 0.451], ["H", "2i", 0.2153, 0.023, 0.1885], ["H", "2i", 0.2566, 0.0255, 0.6523], ["H", "2i", 0.3172, 0.8348, 0.2149], ["H", "2i", 0.3377, 0.3055, 0.5198], ["H", "2i", 0.3501, 0.1188, 0.7856], ["H", "2i", 0.3563, 0.1024, 0.9553], ["H", "2i", 0.3902, 0.8468, 0.6361], ["H", "2i", 0.4831, 0.4177, 0.4509], ["H", "2i", 0.5046, 0.9775, 0.8322], ["Fe", "1a", 0, 0, 0], ["C", "2i", -0.0035, 0.694, 0.2115], ["C", "2i", 0.0234, 0.6977, 0.9008], ["C", "2i", 0.0904, 0.7825, 0.0824], ["C", "2i", 0.1058, 0.7817, 0.9408], ["C", "2i", 0.1841, 0.8797, 0.0775], ["C", "2i", 0.2092, 0.8778, 0.8472], ["C", "2i", 0.2194, 0.5407, 0.5171], ["C", "2i", 0.2034, 0.911, 0.2015], ["C", "2i", 0.26, 0.9091, 0.6898], ["C", "2i", 0.2584, 0.9389, 0.931], ["C", "2i", 0.3119, 0.3115, 0.2851], ["C", "2i", 0.3632, 0.409, 0.4567], ["C", "2i", 0.3721, 0.0401, 0.8739], ["C", "2i", 0.4642, 0.4645, 0.0681], ["C", "2i", 0.473, 0.4847, 0.1942], ["S", "2i", 0.2023, 0.1946, 0.4002], ["S", "2i", 0.349, 0.3356, 0.1044], ["S", "2i", 0.4252, 0.4042, 0.7936]], "relaxed_in": "r²SCAN+rVV10", "starting_structure": "a measured one from the Crystallography Open Database"}, "values": {"band_gap_eV": 0.81, "gap_type": "between opposite spins", "valence_top_at": "zone-boundary point k = (0.5, 0, 0.5)", "conduction_bottom_at": "zone-boundary point k = (0, 0, 0.5)", "least_direct_gap_eV": 1.67, "least_direct_gap_at": "zone-boundary point k = (0.5, 0, 0.5)"}, "ground_state": {"method": "r²SCAN+rVV10", "program": "dft", "energy_above_hull_meV_per_atom": 134, "band_gap_eV": 0.34, "magnetic_order": "ferrimagnetic", "kind_of_order_is_decided_in_this_method": false}, "notes_on_the_results": {"notes": ["The valence top is in the spin of the negative moments, and the conduction bottom in the other.", "The remaining notes are on the crystal's structure and ground state.", "The magnetic order is undecided, since the lowest states are too close to rank with confidence."]}, "run_times": {"this_property": ["HSE06 single point with band energies, 2 runs (79 atoms, 12 k-points, bands at 6 k-points, spin-polarised): 1.9 to 4.2 min each on 32 vCPUs (Intel Xeon).", "PBEsol+U single point, 6 runs (79 atoms, 6 k-points, spin-polarised): 7 to 30 s each on 16 vCPUs, summing to 1.8 min.", "PBEsol+U search for the lowest filling of the orbitals (79 atoms, 6 k-points, spin-polarised, light settings): 1.9 min on 16 vCPUs (Intel Xeon).", "Together these used 4.2 vCPU-hours."]}}